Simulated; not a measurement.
{"material": "amorphous SiO₂/largely crystalline HfO₂ with an oxide layer of Tm, at 10.9×10¹⁴ cations/cm²", "family": "thinner and thicker dipole layers between amorphous silica and largely crystalline hafnia", "design": {"dopant": "Tm", "codopant": null, "share": 50, "cations": 12}, "added_cations_1e14_per_cm2": {"Tm": 10.88}, "method": "Learned potentials made this structure. NEP89 quenched the two films, and PET-MAD relaxed them, and then, with every mass set to 25 u, melted the middle of the stack at 5000 K, held it at 3200 K for 4.5 ps, cooled it to 1400 K in 9 ps and then to 100 K, and relaxed it. r²SCAN in our DFT code at 500 eV (PAW, Γ point, dipole correction) then relaxed it for up to 12 steps, towards 0.12 eV/Å. Atoms tagged 0 stayed where the potentials put them, and those tagged 2 moved as one body. The undoped stacks' and crystalline oxides' values were calculated beforehand in our DFT code, with the same PAW files. A threshold shift is the vacuum step of a blank, which is the same stack with a layer of HfO₂, less this stack's. The learned potential is poor for open 4f shells, so it melted Lu in place of Tm, and only the DFT relaxation tells the two apart. There Tm is trivalent, with its 4f electrons held in the core, so their levels are left out of the gap. The blank's layer has as many cations as this one. What HSE06 adds to the blank is taken from a blank with eight. No cell was tested for whether bonds still join the silica to the hafnia.", "check_against_measurements": "At this dose the method failed its check. With La, Al and Y, mean shifts from the blank were 0.37 V off, where predicting no shift gives 0.29, though the three came out in the measured order. From the stack with no layer, which wasn't the check's zero, they were 0.20 V off. The measured values were interpolated or scaled from other doses, and the other elements and quantities are unchecked at this one. No measured shift was compared for Tm.", "limits": "There is no silicon channel, gate metal or fixed charge, and the layer was put at the interface by hand. The potentials have no explicit long-range electrostatics. PET-MAD's energies favour large dipoles more than r²SCAN's do, so it probably exaggerates differences between layers. The slab's free faces can set its gap. The melt's height is fixed by an assumed volume for each oxide, which the added thickness mostly repeats.", "note": "This is one small glass. Its step scatters from glass to glass by 0.6 to 1.2 V, depending on the layer, so only the mean of many is a prediction. A state's shares are as our DFT code divides it among the atoms, and another division would give other shares.", "caution": "Some of these results are doubtful; see the notes after them.", "zero_of_the_shifts": "The blank only adds HfO₂ to HfO₂, which should shift nothing, yet its vacuum step lies 0.41 ± 0.05 V from that of the stack with no layer, for an unknown cause. So the zero of these shifts is unsure by about that much, and those from the blank were mostly more negative than the measured ones. This layer's mean shift is negative from the blank and positive from the stack with no layer, so the calculation doesn't show which way it moves a threshold.", "threshold_shift_of_all_cells_V": {"mean": -0.392, "standard_error": 0.08, "cells": 128, "mean_from_the_stack_with_no_layer": 0.018}, "r2SCAN": {"vacuum_step_hafnia_less_silica_eV": -1.667, "slab_gap_eV": 4.036, "highest_filled_state_shares": {"O": 0.95, "Si": 0.0, "Hf": 0.01, "Tm": 0.03}, "lowest_empty_state_shares": {"O": 0.4, "Si": 0.0, "Hf": 0.6, "Tm": 0.0}, "threshold_shift_V": -0.316, "largest_force_left_eV_per_angstrom": 0.101, "dopants": {"Tm": {"effective_coordination_number": 5.5, "oxygen_bond_angstrom": 2.233, "share_of_its_oxygens_on_Si": 0.58, "share_of_its_oxygens_on_Hf": 0.44}}, "Si_O_Si_bridges": 37, "oxygens_on_one_Si": 22, "O_O_bonds": 0}, "structure_from_the_learned_potentials": {"cell_angstrom": [10.5, 10.5, 31.0], "elements": "O Si O O O O O O O O O O O Si Si Si O O Si Si O O O O Si Si O Si Si O Si O Si O O O O Si O Si Si O O O Si O O O O O Si O O O O O O O Si O Si O Si O O Si Si Si Si O O O Hf O O Hf Hf O O O O O O O O O O O O Hf O O O Hf O Hf O O O O O O Hf O Hf O O Hf Hf Hf O O Hf O O O Hf Hf O O O O Hf O Hf Hf O Hf O Hf O Hf O O Hf Hf O O O Hf O O O Hf O O O Tm Tm O O O Tm Tm O O Tm Tm O O Tm O O O Tm Tm O O Tm O O O Tm Tm", "tags": "011001110001000011001101111100011001001110000010100101100001111000110011111211222221112122211112112122211122112122221122112121221122211222111212111111111111111111111111111111", "positions_angstrom": [[9.02, 7.674, 6.323], [7.156, 8.047, 13.785], [2.982, 7.958, 11.351], [6.569, 7.898, 8.933], [5.704, 0.952, 7.975], [9.149, 10.087, 12.52], [1.978, 6.009, 14.628], [2.536, 1.523, 10.198], [7.184, 9.766, 6.386], [5.627, 4.313, 5.757], [6.888, 3.154, 7.642], [1.998, 4.621, 11.659], [9.786, 10.264, 6.283], [10.114, 6.482, 6.661], [3.222, 9.884, 6.604], [6.782, 3.162, 6.014], [3.583, 8.312, 13.757], [3.871, 5.503, 16.318], [4.653, 4.762, 7.023], [9.652, 3.538, 6.298], [6.874, 4.122, 11.964], [1.637, 9.41, 9.907], [3.261, 10.345, 8.156], [5.85, 2.62, 10.04], [6.149, 5.573, 12.134], [1.941, 7.83, 10.018], [3.236, 0.091, 12.697], [2.314, 6.103, 16.253], [9.175, 4.836, 8.92], [6.327, 1.685, 5.523], [5.993, 0.391, 6.451], [7.294, 10.025, 10.489], [1.838, 2.659, 17.745], [0.166, 2.249, 6.156], [3.303, 5.57, 6.599], [10.309, 5.601, 12.744], [5.41, 5.811, 7.989], [2.508, 6.942, 7.016], [1.058, 8.854, 12.998], [6.176, 2.668, 11.653], [7.811, 8.731, 9.636], [2.224, 7.022, 8.608], [3.272, 8.268, 6.523], [9.987, 6.098, 8.254], [8.67, 9.215, 6.814], [1.891, 0.118, 5.982], [8.609, 7.786, 10.628], [4.352, 3.371, 7.86], [4.811, 2.464, 12.457], [10.084, 5.055, 5.851], [0.534, 0.724, 6.686], [10.026, 4.517, 10.291], [1.067, 7.062, 6.304], [8.47, 6.834, 17.798], [7.232, 1.508, 12.148], [8.748, 9.251, 8.435], [8.274, 3.358, 5.442], [9.363, 3.619, 7.881], [5.638, 2.512, 8.448], [9.132, 3.969, 15.756], [7.678, 10.451, 12.008], [4.878, 5.415, 13.075], [0.54, 5.259, 11.32], [4.597, 10.316, 5.883], [0.81, 0.624, 8.315], [6.348, 6.304, 9.189], [1.171, 1.713, 15.015], [2.63, 9.089, 12.68], [2.168, 0.381, 9.205], [7.698, 5.417, 9.184], [5.662, 6.074, 10.646], [0.813, 6.851, 10.76], [8.972, 4.968, 21.453], [6.679, 9.507, 13.019], [5.24, 6.919, 21.12], [1.941, 0.824, 25.125], [3.877, 2.439, 20.106], [7.514, 6.081, 20.814], [3.69, 7.223, 25.557], [3.69, 10.03, 25.498], [7.188, 10.032, 25.505], [7.191, 1.973, 25.556], [3.69, 4.78, 25.503], [5.123, 6.633, 18.511], [5.456, 3.939, 19.816], [3.855, 3.793, 21.844], [8.93, 4.827, 23.549], [10.499, 3.443, 21.93], [8.939, 7.548, 23.742], [8.939, 0.826, 25.128], [5.438, 10.075, 23.544], [7.153, 9.199, 21.704], [0.186, 5.864, 21.099], [1.886, 9.815, 21.27], [1.766, 0.238, 15.234], [1.94, 6.074, 25.13], [6.053, 1.042, 15.653], [6.03, 8.102, 14.911], [8.929, 10.075, 23.544], [5.184, 9.279, 19.64], [7.188, 4.782, 25.511], [5.439, 4.826, 23.548], [5.441, 0.825, 25.129], [7.132, 3.685, 17.675], [5.673, 5.031, 21.491], [3.629, 8.774, 21.855], [3.69, 1.971, 25.555], [0.191, 3.411, 24.03], [5.81, 0.212, 17.464], [1.811, 4.751, 21.421], [1.938, 4.822, 23.547], [8.399, 10.175, 15.972], [3.692, 8.66, 24.027], [1.941, 2.296, 23.738], [5.44, 7.548, 23.744], [1.937, 10.071, 23.542], [3.785, 7.553, 19.919], [10.411, 2.379, 20.186], [0.188, 10.03, 25.495], [0.191, 7.223, 25.555], [3.387, 0.747, 21.107], [0.154, 8.877, 21.924], [0.191, 8.66, 24.026], [5.095, 1.79, 18.488], [7.19, 3.416, 24.032], [9.047, 9.997, 21.234], [7.192, 7.224, 25.558], [3.691, 3.411, 24.029], [5.814, 1.515, 20.862], [7.107, 2.475, 19.506], [0.192, 1.971, 25.554], [8.939, 6.077, 25.133], [5.442, 2.298, 23.744], [7.217, 3.747, 21.941], [8.762, 8.789, 17.454], [5.441, 6.076, 25.134], [8.94, 2.299, 23.741], [0.189, 4.781, 25.501], [8.575, 1.388, 20.633], [5.262, 10.207, 21.408], [1.884, 3.001, 20.412], [1.94, 7.545, 23.74], [0.406, 0.503, 20.585], [7.19, 8.665, 24.03], [1.433, 2.62, 13.683], [0.918, 5.41, 16.753], [6.635, 8.814, 17.593], [3.093, 6.26, 12.885], [2.056, 9.654, 17.279], [2.271, 8.913, 19.511], [4.242, 9.715, 16.494], [3.137, 3.509, 18.265], [0.355, 4.504, 14.695], [9.248, 4.839, 17.662], [7.086, 6.751, 12.784], [7.615, 1.103, 18.089], [8.112, 1.913, 16.104], [4.88, 7.616, 16.616], [8.747, 9.094, 19.469], [8.857, 3.802, 19.735], [2.816, 2.304, 12.057], [2.824, 5.903, 20.234], [0.322, 3.058, 18.279], [1.685, 2.831, 16.106], [9.792, 7.807, 12.272], [4.873, 10.102, 14.358], [2.667, 7.567, 16.896], [8.725, 8.043, 14.179], [10.075, 9.84, 14.719], [2.118, 1.127, 18.152], [0.12, 8.969, 16.699], [10.055, 1.501, 15.072], [6.88, 7.744, 19.644], [5.041, 4.419, 17.758]]}, "structure_after_r2SCAN": {"cell_angstrom": [10.5, 10.5, 31.0], "elements": "O Si O O O O O O O O O O O Si Si Si O O Si Si O O O O Si Si O Si Si O Si O Si O O O O Si O Si Si O O O Si O O O O O Si O O O O O O O Si O Si O Si O O Si Si Si Si O O O Hf O O Hf Hf O O O O O O O O O O O O Hf O O O Hf O Hf O O O O O O Hf O Hf O O Hf Hf Hf O O Hf O O O Hf Hf O O O O Hf O Hf Hf O Hf O Hf O Hf O O Hf Hf O O O Hf O O O Hf O O O Tm Tm O O O Tm Tm O O Tm Tm O O Tm O O O Tm Tm O O Tm O O O Tm Tm", "tags": "011001110001000011001101111100011001001110000010100101100001111000110011111211222221112122211112112122211122112122221122112121221122211222111212111111111111111111111111111111", "positions_angstrom": [[9.02, 7.674, 6.323], [7.02, 8.091, 13.698], [2.908, 7.926, 11.39], [6.569, 7.898, 8.933], [5.704, 0.952, 7.975], [9.058, 10.096, 12.427], [1.473, 6.191, 14.479], [2.553, 1.56, 10.144], [7.184, 9.766, 6.386], [5.627, 4.313, 5.757], [6.888, 3.154, 7.642], [1.966, 4.67, 11.628], [9.786, 10.264, 6.283], [10.114, 6.482, 6.661], [3.222, 9.884, 6.604], [6.782, 3.162, 6.014], [3.405, 8.331, 13.807], [3.419, 5.658, 16.003], [4.653, 4.762, 7.023], [9.652, 3.538, 6.298], [6.806, 4.121, 12.002], [1.65, 9.414, 9.91], [3.261, 10.345, 8.156], [5.81, 2.641, 10.042], [6.074, 5.576, 12.127], [1.915, 7.826, 10.018], [3.111, 0.088, 12.633], [1.849, 6.253, 16.089], [9.175, 4.836, 8.92], [6.327, 1.685, 5.523], [5.993, 0.391, 6.451], [7.23, 10.076, 10.389], [1.388, 2.823, 17.537], [0.166, 2.249, 6.156], [3.303, 5.57, 6.599], [10.135, 5.568, 12.604], [5.41, 5.811, 7.989], [2.508, 6.942, 7.016], [0.925, 8.884, 12.938], [6.122, 2.673, 11.653], [7.785, 8.752, 9.615], [2.224, 7.022, 8.608], [3.272, 8.268, 6.523], [9.987, 6.098, 8.254], [8.67, 9.215, 6.814], [1.891, 0.118, 5.982], [8.549, 7.814, 10.633], [4.352, 3.371, 7.86], [4.769, 2.405, 12.468], [10.084, 5.055, 5.851], [0.534, 0.724, 6.686], [10.049, 4.453, 10.24], [1.067, 7.062, 6.304], [8.022, 7.004, 17.571], [7.192, 1.526, 12.115], [8.748, 9.251, 8.435], [8.274, 3.358, 5.442], [9.363, 3.619, 7.881], [5.638, 2.512, 8.448], [8.682, 4.15, 15.553], [7.6, 10.47, 11.909], [4.801, 5.431, 13.072], [0.5, 5.266, 11.262], [4.597, 10.316, 5.883], [0.81, 0.624, 8.315], [6.348, 6.304, 9.189], [0.856, 1.843, 14.794], [2.492, 9.09, 12.675], [2.168, 0.381, 9.205], [7.698, 5.417, 9.184], [5.628, 6.054, 10.625], [0.749, 6.859, 10.72], [8.442, 5.121, 21.164], [6.579, 9.525, 12.879], [4.736, 7.119, 20.798], [1.384, 0.991, 24.826], [3.342, 2.572, 19.799], [6.976, 6.215, 20.527], [3.133, 7.39, 25.258], [3.133, 10.197, 25.199], [6.632, 10.199, 25.206], [6.635, 2.14, 25.257], [3.134, 4.948, 25.204], [4.66, 6.787, 18.208], [4.934, 4.119, 19.54], [3.306, 3.939, 21.554], [8.374, 4.994, 23.25], [9.961, 3.593, 21.652], [8.382, 7.716, 23.442], [8.383, 0.994, 24.829], [4.882, 10.242, 23.245], [6.608, 9.354, 21.412], [-0.348, 5.997, 20.764], [1.356, 9.967, 20.981], [1.378, 0.364, 15.088], [1.384, 6.242, 24.831], [5.709, 1.174, 15.488], [5.851, 8.177, 14.761], [8.372, 10.243, 23.244], [4.664, 9.487, 19.3], [6.631, 4.95, 25.212], [4.882, 4.994, 23.249], [4.885, 0.993, 24.83], [6.691, 3.831, 17.426], [5.125, 5.218, 21.192], [3.096, 8.921, 21.56], [3.133, 2.138, 25.256], [-0.366, 3.579, 23.73], [5.351, 0.362, 17.307], [1.278, 4.902, 21.124], [1.381, 4.99, 23.248], [8.083, 10.39, 15.763], [3.135, 8.828, 23.728], [1.384, 2.464, 23.439], [4.884, 7.715, 23.445], [1.381, 10.239, 23.243], [3.281, 7.693, 19.575], [9.884, 2.513, 19.911], [-0.369, 10.198, 25.196], [-0.366, 7.39, 25.256], [2.848, 0.903, 20.85], [-0.384, 9.043, 21.646], [-0.366, 8.827, 23.726], [4.618, 2.046, 18.175], [6.634, 3.584, 23.733], [8.511, 10.168, 20.963], [6.635, 7.392, 25.259], [3.134, 3.579, 23.73], [5.26, 1.652, 20.554], [6.597, 2.664, 19.287], [-0.365, 2.139, 25.255], [8.382, 6.244, 24.834], [4.886, 2.466, 23.444], [6.664, 3.896, 21.628], [8.346, 8.949, 17.222], [4.884, 6.243, 24.834], [8.384, 2.467, 23.442], [-0.368, 4.948, 25.202], [8.048, 1.565, 20.427], [4.709, 10.352, 21.111], [1.336, 3.163, 20.112], [1.383, 7.713, 23.441], [-0.126, 0.639, 20.27], [6.633, 8.833, 23.73], [1.231, 2.682, 13.465], [0.496, 5.504, 16.622], [6.22, 8.987, 17.331], [2.972, 6.264, 12.968], [1.685, 9.808, 17.097], [1.776, 9.083, 19.242], [3.863, 9.861, 16.246], [2.628, 3.757, 18.035], [-0.033, 4.521, 14.563], [8.776, 5.013, 17.45], [7.024, 6.762, 12.747], [7.139, 1.255, 17.909], [7.721, 2.076, 15.931], [4.459, 7.762, 16.3], [8.246, 9.254, 19.223], [8.365, 3.954, 19.459], [2.75, 2.378, 11.994], [2.332, 6.076, 20.004], [-0.191, 3.074, 17.971], [1.328, 2.974, 15.891], [9.707, 7.763, 12.283], [4.76, 10.234, 14.16], [2.235, 7.683, 16.791], [8.569, 8.113, 14.169], [9.787, 10.012, 14.579], [1.82, 1.331, 17.997], [-0.258, 9.139, 16.579], [9.732, 1.748, 14.808], [6.388, 7.908, 19.352], [4.592, 4.524, 17.457]]}, "notes_on_the_results": {"known_limit": "Where our DFT code holds a lanthanide's 4f shell in the core, it uses pslibrary's PAW files with an added f projector. That projector was set by agreement with VASP, so a repeat in VASP isn't wholly independent. "}, "run_times": ["melt and quench of 2 cells with the learned potential PET-MAD, 64 runs (174 atoms): 3,238 to 5,021 s each on 4 vCPUs (AMD EPYC).", "r²SCAN relaxation in our DFT code, 128 runs (174 atoms): 156 to 1,093 s each on 16 vCPUs (AMD EPYC, Intel Xeon).", "HSE06 single point in our DFT code, 4 runs (174 atoms): 609 to 1,750 s each on 16 vCPUs (AMD EPYC, Intel Xeon)."]}